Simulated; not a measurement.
{"formula": "Tl2SnVF6", "space_group": "Pmmn", "property": "relaxed structure and formation energy", "method": {"name": "r²SCAN+U (U = 1 eV on V)", "program": "our DFT code", "known_error": "On oxides and halides with a U in our tests, it missed measured formation enthalpies by 0.03 eV per atom and volumes by 1% on average. Its competing phases and elements may have used any of our builds. Put on one zero, their energies agreed within 0.13 meV per atom in nine of ten, but about one magnetic run in fifty ended in another state."}, "notes": ["A learned potential took the relaxation's first steps, and DFT finished it. No distortion of lower symmetry was looked for, except any that an order of spins or orbitals brings, so the crystal may be unstable against one.", "The values with spin–orbit coupling rest on a further run, with no atom moved and the spins started along c. All the others leave it out. In our tests on six compounds, our DFT code and VASP differed by 0.01 eV per atom on average in the coupling's effect on the formation energy.", "The hull is built from a list of measured and predicted phases of these elements, in the same method. Most of those were relaxed by a learned potential and then loosely by DFT, which in a few left the potential's cell as it was.", "The energies of the metals with a U, and of O₂, F₂ and Cl₂, each have a shift that is fitted to measured formation enthalpies.", "In our tests on fluorides of Cr and Co, the method favoured the metal's higher valence by about 0.2 eV per metal atom, which bears on the energy above the hull.", "A label such as F1 counts that element's sites, in the structure's order.", "Our list of phases has no other structure of this formula, so none was compared.", "In our tests on five chlorides and bromides, the gap in r²SCAN with a U was up to 1.5 eV too narrow. We have tested no fluoride, whose gap may be several eV too narrow.", "With spin–orbit coupling a gap in r²SCAN+U is usually too narrow, so it needn't be nearer the real one than the gap without.", "r²SCAN+U can choose the wrong magnetic order, or give one to a crystal that really has none."], "caution": "Some of these results are doubtful; see the notes after them.", "structure": {"origin_choice": 2, "cell": {"a": 6.134, "b": 8.47, "c": 7.005}, "sites": [["Tl", "4e", 0.25, 0.0236, 0.266], ["Sn", "2a", 0.25, 0.25, 0.7625], ["V", "2b", 0.25, 0.75, 0.8268], ["F", "4e", 0.25, 0.5044, 0.8451], ["F", "4f", 0.4836, 0.25, -0.0209], ["F", "4f", 0.5036, 0.25, 0.3688]], "relaxed_in": "r²SCAN+U (U = 1 eV on V)", "before_relaxation": {"source": "a calculated one from the Alexandria database", "space_group": "Pmmn", "origin_choice": 2, "cell": {"a": 6.247, "b": 8.959, "c": 6.517}, "sites": [["Tl", "4e", 0.25, 0.0178, 0.2309], ["Sn", "2a", 0.25, 0.25, 0.731], ["V", "2b", 0.25, 0.75, 0.7728], ["F", "4e", 0.25, 0.5128, 0.7879], ["F", "4f", 0.5007, 0.25, 0.0008], ["F", "4f", 0.5053, 0.25, 0.4505]]}}, "values": {"formation_energy_eV_per_atom": -2.367, "energy_above_hull_meV_per_atom": 90, "band_gap_eV": 0.82, "gap_is_direct": false, "least_direct_gap_eV": 0.85, "density_g_per_cm3": 6.32, "volume_Å3_per_atom": 18.2, "magnetic_order": "ferromagnetic", "kind_of_order_is_decided_in_this_method": false, "net_moment_μB_per_formula_unit": 3.0, "formation_energy_with_spin_orbit_eV_per_atom": -2.327, "band_gap_with_spin_orbit_eV": 0.7, "dimensions_of_bonding": 2, "is_polar": false, "nearest_neighbours_Å": {"V–F": 2.04, "Sn–F": 2.09, "Tl–F": 2.57}, "neighbours": {"Tl": "3 F (2 at 2.57 and 1 at 2.96 Å, the nearest two 74° apart) [TlF₃, with angles of 74 and 110°; 4 more F at 3.13 to 3.17 Å]", "Sn": "4 F (2 at 2.09 and 2 at 2.23 Å) [SnF₄, all to one side, with angles of 79, 87 and 150°]", "V": "6 F (2 at 2.04, 2 at 2.08 and 2 at 2.13 Å) [VF₆ octahedron, angles 82 to 100°]", "F1": "1 V at 2.08 Å, 1 Sn at 2.23 Å (V–F–Sn 161°) and 1 Tl at 2.96 Å", "F2": "1 Sn at 2.09 Å and 1 V at 2.13 Å (Sn–F–V 173°)", "F3": "1 V at 2.04 Å and 2 Tl at 2.57 Å"}, "shortest_distances_of_other_pairs_Å": {"Tl–V": 3.68, "Tl–Tl": 3.84, "Tl–Sn": 3.85}, "lowest_mixture_of_other_formulas": [{"formula": "Tl2VF5", "space_group": "C2/c", "share_of_atoms": 0.4, "formation_energy_eV_per_atom": -2.614, "structure_is_from": "Alexandria"}, {"formula": "TlVF4", "space_group": "C2/c", "share_of_atoms": 0.3, "formation_energy_eV_per_atom": -2.828, "structure_is_by_analogy": true}, {"formula": "TlSnF3", "space_group": "Cc", "share_of_atoms": 0.25, "formation_energy_eV_per_atom": -2.252, "structure_is_from": "the Materials Project"}, {"formula": "Sn", "share_of_atoms": 0.05}], "energy_above_that_mixture_meV_per_atom": 90}, "notes_on_the_results": {"notes": ["The lowest orders that were compared lie within 1 meV per magnetic atom of each other, so in this method the crystal would order only below about 10 K, if at all, unless other pairs of spins couple more strongly.", "The crystal's relaxation moved far from the starting structure.", "Through its 3 F, Tl shares an edge with 1 Tl, and corners with 1 Sn and 3 V. Through its 4 F, Sn shares corners with 2 Tl and 4 V. Through its 6 F, V shares corners with 6 Tl and 4 Sn.", "The strongest bonds, judged by their lengths, form layers, and the shortest contact between those is Sn–F at 3.17 Å.", "The formation energy is relative to hcp Tl, grey Sn, V's fitted energy and F₂'s fitted energy.", "The magnetic order is undecided, since the lowest states are too close to rank with confidence.", "Occupations of the d shells' natural orbitals, out of 1 for each spin, with U = 1 eV on V: V, majority 0.99 × 2, 0.98, 0.11 × 2 and minority 0.10 × 2, 0.04, 0.03 × 2.", "The band gap is indirect, from the zone-boundary point k = (0.5, 0.5, 0) to a point near k = (0.25, 0, 0.21). Both edges of the gap belong to the majority spin. The least direct gap within one spin lies at a point near k = (0.25, 0, 0.21). Here k is in the reciprocal axes of the conventional cell."]}, "run_times": {"relaxation_and_ground_state": ["The learned potential PET-OMat, first guess at the structure, which DFT may not use (20 atoms): 12 s on 4 vCPUs (Intel Xeon).", "Our DFT code, r²SCAN+U single point, 5 runs (20 atoms): from 27 s (48 k-points, light settings) to 42 s (48 k-points, spin-polarised, light settings) on 4 vCPUs (Intel Xeon), summing to 2.8 min.", "Our DFT code, r²SCAN+U single point, 13 runs (spin-polarised): from 8 s to 30 s (both of those: 40 atoms, 24 k-points, light settings) on 16 vCPUs, summing to 4.5 min.", "Our DFT code, r²SCAN+U relaxation, 4 runs (20 atoms, spin-polarised): from 21 s (120 k-points, 2 steps) to 40 s (36 k-points, 10 steps) on 16 vCPUs (Intel Xeon), summing to 2.1 min.", "Our DFT code, r²SCAN+U single point with band energies, 4 runs (20 atoms, spin-polarised): from 21 s (36 k-points, bands at 17 k-points) to 52 s (120 k-points, bands at 95 k-points) on 16 vCPUs (Intel Xeon), summing to 2.2 min.", "Our DFT code, r²SCAN+U+SOC single point with band energies, 2 runs (20 atoms, 36 k-points): 40 s (bands at 17 k-points) and 64 s (with a search for the band edges over many further k-points) on 16 vCPUs (Intel Xeon).", "Together these used 3.0 vCPU-hours."]}}